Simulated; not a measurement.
{"formula": "CsErCdTe3", "space_group": "Cmcm", "property": "point defect", "of": {"defect": "In on Cd's site"}, "method": {"name": "DD-RSH-CAM supercell at one k-point, with the atoms held where r²SCAN+rVV10 left them after a search in PBEsol, and corrected for its size", "program": "VASP 6.6.1, with our DFT code for the band gap and the permittivities, and pydefect 0.10.1 for the correction", "known_error": "Seventeen donors' levels were 0.19 eV from measured ones on average, but the six deeper than 0.1 eV were 0.4 off and the worst 1.7."}, "notes": ["Charges from +1 to −1 were calculated, in a supercell of 48 atoms whose images lie 10.7 Å apart. There, at one mean-value k-point, away from Γ, VASP relaxed eleven defect structures with PBEsol, and then, with r²SCAN+rVV10, the best at each charge that the defect held. A relaxation stops, often at its first step in the second functional, once it is predicted to gain under 4 meV more in the first or 8 meV in the second, and that gain is counted. One that runs out of steps may have up to 50 meV left. The size correction (after Kumagai and Oba) uses a static permittivity of 7.3 to 14.3 by axis.", "VASP then ran DD-RSH-CAM on four of the defect's structures and on the perfect cell, with the atoms held. Those are the states that were stable in r²SCAN or might become so, and the hybrid hasn't tested any other charge. The valence-band top is the perfect cell's highest level, moved by r²SCAN's step from its k-point to the true top, and the gap of 2.6 eV is DD-RSH-CAM's by our DFT code. These values leave out spin–orbit coupling, which narrows the ground state's gap by 0.26 eV. The 4f electrons of Er are held in the core, so any band edge, level or trapping that they would bring is left out. DD-RSH-CAM's share of exact exchange falls from 100% at short range to 16% at long range, which is the inverse of the crystal's electronic permittivity, and is half way between at 0.4 Å.", "Only the nearest neighbours are listed, so longer bonds may be left out.", "The remaining notes are on the crystal's structure and ground state.", "Er is calculated as trivalent, with its 4f electrons held in the core, so their moment and levels are left out. Its PAW file is pslibrary's, regenerated with an added f projector that was set by agreement with VASP.", "The gap in r²SCAN+rVV10 is typically 20 to 30% too narrow, by our tests.", "With spin–orbit coupling a gap in r²SCAN+rVV10 is usually too narrow, so it needn't be nearer the real one than the gap without.", "The ground state's values with spin–orbit coupling are our DFT code's without it, plus the changes that VASP finds in r²SCAN, since our DFT code can't add it with our PAW files that hold 4f electrons in the core."], "caution": "Some of these results are doubtful; see the notes after them.", "values": {"host_band_gap_eV": 2.55, "stable_charges": [1, -1], "transition_levels": [{"charges": "+1/-1", "above_valence_band_eV": 1.99, "below_conduction_band_eV": 0.56}]}, "structure": {"cell": {"a": 4.465, "b": 16.732, "c": 11.707}, "sites": [["Cs", "4c", 0, 0.2511, 0.25], ["Er", "4a", 0, 0, 0], ["Cd", "4c", 0, 0.5416, 0.25], ["Te", "4c", 0, 0.9362, 0.25], ["Te", "8f", 0, 0.3762, 0.5435]], "relaxed_in": "r²SCAN+rVV10", "starting_structure": "a measured one from the Crystallography Open Database"}, "ground_state": {"method": "r²SCAN+rVV10", "program": "our DFT code", "energy_above_hull_meV_per_atom": 0, "magnetic_order_without_4f_moments": "none"}, "notes_on_the_results": {"notes": ["As the Fermi level rises through the gap, the defect's charge goes from +1 to −1. (+1/−1) lies 1.99 eV above the valence-band top and 0.56 eV below the conduction-band bottom. It takes more than one electron at once (negative U), and there the charge 0 lies 0.10 eV higher.", "Counting from the valence-band top, the study from r²SCAN+rVV10's energies, in HSE06's gap of 2.2 eV, has (+1/0) at 1.51 eV; (0/−1) unsettled at 1.80 eV. That puts (+1/0) 0.69 eV below HSE06's conduction-band bottom. That study's energy at a charge of 0 isn't plain r²SCAN's, whose self-interaction tends to spread a carrier. The trapped electron's energy is taken from its orbital, as calculated in the same structure without that carrier. Not all of that study's levels are settled.", "At a charge of +1, it has 4 Te at 2.77 to 2.83 Å, where Cd had 4 Te at 2.78 to 2.85 Å. At a charge of −1, it has 4 Te at 2.90 to 3.12 Å and 1 Er at 3.10 Å, where Cd had 4 Te at 2.78 to 2.85 Å, and lies 0.5 Å off the site.", "With self-interaction taken out, the study in r²SCAN traps an electron 0.69 eV from the conduction-band bottom, at a charge of 0. Methods can differ by half an eV or more on such a carrier, even on one structure.", "The remaining notes are on the crystal's structure and ground state.", "The ground state's band edges weren't searched for again with spin–orbit coupling, so its gap with that may be too wide."]}, "run_times": {"this_property": ["Our DFT code, r²SCAN DFPT permittivity and Born charges with their ground state (12 atoms, 48 k-points, 256-point k-mesh for the field's response in a reduced basis): 3.3 min on 16 vCPUs (AMD EPYC).", "Our DFT code, RPA@r²SCAN dielectric matrix at one q-point with its ground state (12 atoms, 3 k-points, 1,824 empty bands, 150 eV screening cutoff): 2.1 min on 16 vCPUs (Intel Xeon).", "Our DFT code, DD-RSH-CAM single point (12 atoms, 24 k-points): 4.5 min on 16 vCPUs (Intel Xeon).", "Our DFT code, DD-RSH-CAM's screened stand-in single point with band energies (12 atoms, 24 k-points, bands at 1 k-point): 2.8 min on 16 vCPUs (AMD EPYC).", "Our DFT code, r²SCAN single point, 2 runs (12 atoms): 7 s (24 k-points) and 13 s (120 k-points) on 4 vCPUs (AMD EPYC).", "Our DFT code, r²SCAN single point with band energies (12 atoms, 24 k-points, bands at 48 k-points): 9 s on 16 vCPUs (AMD EPYC).", "Our DFT code, r²SCAN single point with band energies, 2 runs (12 atoms): 7 s (24 k-points, bands at 8 k-points) and 11 s (81 k-points, bands at 4 k-points) on 4 vCPUs (AMD EPYC).", "Our DFT code, HSE06 single point with band energies (12 atoms, 24 k-points, bands at 1 k-point): 2.1 min on 16 vCPUs (Intel Xeon).", "Our DFT code, r²SCAN DFPT Γ-point phonons, permittivity and Born charges with their ground state (12 atoms, 48 k-points, 256-point k-mesh for the field's response in a reduced basis): 13 min on 16 vCPUs (Intel Xeon).", "pydefect, finite-size charge corrections, 16 runs: 2 to 4 s each on 4 vCPUs (AMD EPYC), summing to 46 s.", "Its runs, timed or not, include those on the perfect crystal, and the semilocal search for the defect's structures."]}}